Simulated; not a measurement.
{"formula": "TlAgCeBr6", "space_group": "P-31c", "property": "effective masses", "method": {"name": "r²SCAN+rVV10 without spin–orbit coupling or phonons, as the bare bands' conductivity masses, averaged over each edge's carriers at 300 K", "program": "The DFT code and BoltzTraP2 26.3.1"}, "notes": ["A carrier's mass is the harmonic mean over directions.", "The distance to the next band is the least at one k-point, among the states within 0.1 eV of the edge.", "A density-of-states mass gives the effective density of states at 300 K, and can lie under the conductivity mass where a band isn't parabolic.", "Spin–orbit coupling on its heavy atoms can change the masses markedly.", "Values are capped at 50 mₑ. A heavier mass is only rough, and the interpolation's noise can make it far too light.", "Coordinates of k are in the reciprocal axes of the conventional cell.", "The remaining notes are on the crystal's structure and ground state.", "r²SCAN leaves the 4f electron of trivalent Ce at the Fermi level, which can make an insulator a metal. A partly filled 4f shell has several states in r²SCAN, and a calculation can end in one that is up to 0.1 eV per atom above the lowest.", "r²SCAN+rVV10 puts Cu's and Ag's filled d levels too high, so such a compound's gap is typically 1 to 2 eV too narrow, and can close."], "caution": "Some of these results are doubtful; see the notes after them.", "structure": {"cell": {"a": 7.189, "c": 13.942}, "sites": [["Tl", "2b", 0, 0, 0], ["Ag", "2c", "1/3", "2/3", 0.25], ["Ce", "2d", "2/3", "1/3", 0.25], ["Br", "12i", 0.0048, 0.3679, 0.6317]], "relaxed_in": "r²SCAN+rVV10", "starting_structure": "a calculated one from the Alexandria database"}, "values": {"electron_mass_mₑ": "over 50", "electron_masses_by_direction_mₑ": {"in the ab plane": "over 50", "along c": "over 50"}, "electron_density_of_states_mass_mₑ": 39, "effective_density_of_conduction_states_at_300_K_per_cm3": 6.1e+21, "conduction_bottom_at": "Γ", "distance_to_the_next_conduction_band_eV": 0.0, "hole_mass_mₑ": 1.7, "hole_masses_by_direction_mₑ": {"in the ab plane": 1.7, "along c": 1.6}, "hole_density_of_states_mass_mₑ": 2.4, "effective_density_of_valence_states_at_300_K_per_cm3": 9.5e+19, "valence_top_at": "near k = (0.34, 0.33, 0.43)", "distance_to_the_next_valence_band_eV": 0.09}, "ground_state": {"method": "r²SCAN+rVV10", "program": "dft", "energy_above_hull_meV_per_atom": 41, "magnetic_order": "none"}, "notes_on_the_results": {"notes": ["The conduction band comes within 0.02 eV of its bottom at a point near k = (0.34, 0.33, 0.43) too.", "Electrons, whose edge lies at Γ: 6700 mₑ in the ab plane and 5600 along c, with a harmonic mean of 6300. Their band comes within 0.02 eV of that edge at a point near k = (0.34, 0.33, 0.43), where the gap counts as direct. Their density-of-states mass, with all bands and valleys, is 38.8 mₑ. Two bands meet at the edge, to within 5 meV.", "With spin–orbit coupling the conduction bottom is at M, so the electrons' masses may differ from these.", "The gap of these bands, 0.49 eV, is well under HSE06's with spin–orbit coupling, 1.28, so their edges may be other states than the real ones, or have other shapes.", "The conduction band may be cerium's 4f, which r²SCAN misplaces.", "The remaining notes are on the crystal's structure and ground state.", "Its Ce comes out tetravalent, with no moment, which is doubtful in a compound without N, O, F or Cl: in our tests Ce was trivalent in all 30 such compounds that had a gap and a measured structure, though most of their formulas ask for that. So the real crystal, if it exists, may have moments on Ce, and then a narrower gap or none, whatever the method's usual error."], "on_the_method": {"known_error": "We have no test on bands as narrow as its electrons', whose masses depend strongly on the functional, and whose real carriers often hop as small polarons."}}, "run_times": {"this_property": ["r²SCAN+rVV10 single point with band energies, 6 runs (18 atoms, 48 k-points): from 21 s (bands at 22 k-points) to 86 s (bands at 320 k-points) on 16 vCPUs, summing to 4.2 min.", "r²SCAN+rVV10 single point with band energies (18 atoms, 48 k-points, bands at 2 k-points): 28 s on 4 vCPUs (Intel Xeon).", "BoltzTraP2, band interpolation and Boltzmann transport (18 atoms, 19 bands, 221 irreducible k-points): 16 s on 4 vCPUs (AMD EPYC).", "Together these used 71 vCPU-minutes."]}}